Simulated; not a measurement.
{"formula": "K2O", "space_group": "Fm-3m", "property": "relaxed structure and ground state", "method": {"name": "LDA", "program": "dft", "in_general": "The crystal is relaxed with density functional theory in a plane-wave PAW code, using LDA, the local density approximation, with spin. DFT starts from a learned potential's guess (PET-MAD or PET-OMat) where that lies near the starting structure, and from the starting structure too where the guess goes far. A few collinear magnetic orders are tried wherever a moment survives, and the relaxation keeps the starting symmetry unless such an order lowers it. All this is at 0 K, for perfectly ordered crystals, without zero-point energy, spin–orbit coupling, a Hubbard U or long-range dispersion forces.", "caveats": ["Its PAW files were made for PBE, and in tests two programs' LDA formation energies typically differed by 0.01 eV per atom, and by 0.02 in oxides."]}, "structure": {"cell": {"a": 6.182}, "sites": [["K", "8c", 0.25, 0.25, 0.25], ["O", "4a", 0, 0, 0]], "relaxed_in": "LDA", "starting_structure": "a measured one from the Crystallography Open Database", "before_relaxation": {"space_group": "Fm-3m", "cell": {"a": 6.436}, "sites": [["K", "8c", 0.25, 0.25, 0.25], ["O", "4a", 0, 0, 0]]}}, "values": {"volume_Å3_per_atom": 19.69, "density_g_per_cm3": 2.65, "formation_energy_eV_per_atom": -1.289, "band_gap_eV": 2.01, "least_direct_gap_eV": 2.69, "magnetic_order": "none"}, "measured": ["Measured at an unlisted temperature: a = 6.436 Å (Zintl et al., Zeitschrift für Elektrochemie und angewandte physikalische Chemie 40, 588, 1934; COD 1010878). Cells that old were often given in kX units, and so may be 0.2% too short. The relaxed volume is 11.4% smaller."], "notes_on_the_results": {"notes": ["Relaxed K₂O: space group Fm-3m, 3 atoms in the primitive cell, 19.69 Å³ per atom, 2.65 g/cm³", "Neighbours: K has 4 O at 2.68 Å [KO₄ tetrahedron]. O has 8 K at 2.68 Å [OK₈ cube]. The shortest K–K distance is 3.09 Å.", "Formation energy: −1.289 eV per atom, from bcc K (space group Im-3m) and O₂ molecules.", "Magnetism: no moments survive from a start with parallel spins.", "Band gap (LDA): 2.01 eV, indirect, from X to Γ. The least direct gap is 2.69 eV, at Γ."]}, "run_times": {"this_calculation": ["LDA single point, 2 runs (3 atoms): 4 s (9×9×9 k-mesh) and 5 s (5×5×5 k-mesh, spin-polarised) on 4 vCPUs (AMD EPYC).", "LDA relaxation (3 atoms, 5×5×5 k-mesh, 6 steps): 6 s on 4 vCPUs (AMD EPYC).", "LDA single point with band energies, 2 runs (3 atoms, 6×6×6 k-mesh): 4 s (bands at 6 k-points) and 6 s (bands at 46 k-points) on 4 vCPUs.", "Together these used 1.7 vCPU-minutes."]}}